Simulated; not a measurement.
{"formula": "VCo5Al4", "space_group": "P4/mmm", "property": "magnetic ground state among collinear orders", "method": {"name": "r²SCAN", "program": "dft", "known_error": "On metals of V to Ni other than oxides and halides in our tests, it told rightly whether a magnet has a net moment or is an antiferromagnet in 82 of 96, made strong magnets' net moments 14% too large on average, and gave moments to 13 of 22 that have no magnetic order. Its competing phases and elements may have used any of our builds. Put on one zero, their energies agreed within 0.13 meV per atom in nine of ten, but about one magnetic run in fifty ended in another state."}, "notes": ["The moments are spins alone, and a site's is that within a sphere whose radius is about 0.4 of its atom's shortest bond.", "A label such as Co1 counts that element's sites, in the structure's order.", "r²SCAN puts the magnetic metals Cr, Fe and Co too low in energy beside many of their compounds, so one that has been made can seem unstable, most of all where that element is among its competing phases.", "Plain r²SCAN's moments in the antiferromagnetic metals that we tested were about right where the measured ones are large, but 1 to 2 μB too high where those are about 2 μB or less. Plain r²SCAN also gives moments, small or large, to many metals that have no magnetic order."], "caution": "Some of these results are doubtful; see the notes after them.", "structure": {"cell": {"a": 2.834, "c": 14.414}, "sites": [["V", "1a", 0, 0, 0], ["Co", "1d", 0.5, 0.5, 0.5], ["Co", "2h", 0.5, 0.5, 0.0985], ["Co", "2h", 0.5, 0.5, 0.3021], ["Al", "2g", 0, 0, 0.2036], ["Al", "2g", 0, 0, 0.4011]], "relaxed_in": "r²SCAN", "starting_structure": "a calculated one from the Alexandria database"}, "values": {"magnetic_order": "antiferromagnetic", "kind_of_order_is_decided_in_this_method": false, "net_moment_μB_per_formula_unit": 0.0, "site_moments_μB": {"Co1": [0.55, -0.55], "Co2": [1.25, -1.25], "Co3": [0.64, -0.64]}, "list_of_orders": [{"order": "the ground state's order (spins opposed in half of the Co1–Co1 pairs at 2.82 Å, half of the Co2–Co2 pairs at 2.82 Å, all at 2.89 Å and none of the Co3–Co3 pairs at 5.69 Å)", "energy_meV_per_magnetic_atom": -7.4}, {"order": "spins opposed in half of the Co1–Co1 pairs at 2.82 Å, half of the Co2–Co2 pairs at 2.82 Å, none at 2.89 Å and none of the Co3–Co3 pairs at 5.69 Å", "energy_meV_per_magnetic_atom": -3.8}, {"order": "spins opposed in all of the Co1–Co1 pairs at 2.82 Å, all of the Co2–Co2 pairs at 2.82 Å, all at 2.89 Å and none of the Co3–Co3 pairs at 5.69 Å", "energy_meV_per_magnetic_atom": -1.2}, {"order": "parallel spins (0.2 to 1.1 μB on only 4/5 of the Co)", "energy_meV_per_magnetic_atom": 0}]}, "ground_state": {"method": "r²SCAN", "program": "dft", "energy_above_hull_meV_per_atom": 39}, "notes_on_the_results": {"notes": ["By their coarse meshes of k-points, the list's energies can be several meV off.", "The magnetic order is undecided, since the lowest states are too close to rank with confidence. One of them has a net moment of 0.4 μB per formula unit, and the values are for another. Spins are opposed in half of the Co1–Co1 pairs at 2.83 Å and in half of the Co3–Co3 pairs at 2.83 Å.", "This is the lowest state found from 14 collinear starts. The list's distances and energies, per Co, are from rougher runs with fewer k-points, on the structure relaxed from parallel spins. With the two compared states relaxed and with the full k-points, this state lies 11.5 meV per Co below parallel spins. The list leaves out further states, from −0.8 up.", "In its magnetic order, a distortion strains the crystal by up to 1.0%, which is averaged out in the structure that is given."]}}